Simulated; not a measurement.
{"formula": "C5H10N10O2", "space_group": "P-1", "property": "electric field gradients and quadrupole couplings", "method": {"name": "r²SCAN+rVV10", "program": "dft", "known_error": "In our tests on 74 crystals, 83 quadrupole couplings of various elements lay typically 10% from the measured ones, and within 25% four times in five, though small ones can be far off."}, "notes": ["The gradients are for atoms at rest. Vzz is the tensor's principal value of largest size. A coupling is the size of eQVzz/h, for the isotope's tabulated quadrupole moment Q (Stone, IAEA, INDC(NDS)-0833, 2021). A site's number counts its element's sites in the structure's order.", "Our tests had no ²H, and no ¹⁴N in a molecule. Where water or a CH₃, NH₃ or NH₄ group turns, a measured coupling is an average, and can be far smaller.", "The remaining notes are on the crystal's structure and ground state.", "In a crystal of molecules, the gap in r²SCAN+rVV10 was typically 35 to 45% narrower than by G₀W₀ in our tests."], "caution": "Some of these results are doubtful; see the notes after them.", "values": {"sites": {"C1": {"Vzz_1e21_V_per_m2": 3.69, "asymmetry": 0.29}, "C2": {"Vzz_1e21_V_per_m2": -2.98, "asymmetry": 0.11}, "C3": {"Vzz_1e21_V_per_m2": 3.82, "asymmetry": 0.41}, "C4": {"Vzz_1e21_V_per_m2": 3.86, "asymmetry": 0.32}, "C5": {"Vzz_1e21_V_per_m2": 3.63, "asymmetry": 0.29}, "H1": {"Vzz_1e21_V_per_m2": 2.64, "asymmetry": 0.07, "isotope": "2H", "quadrupole_coupling_size_MHz": 0.182, "highest_NQR_line_MHz": 0.14}, "H2": {"Vzz_1e21_V_per_m2": 2.69, "asymmetry": 0.06, "isotope": "2H", "quadrupole_coupling_size_MHz": 0.186, "highest_NQR_line_MHz": 0.143}, "H3": {"Vzz_1e21_V_per_m2": 2.64, "asymmetry": 0.07, "isotope": "2H", "quadrupole_coupling_size_MHz": 0.183, "highest_NQR_line_MHz": 0.14}, "H4": {"Vzz_1e21_V_per_m2": 2.74, "asymmetry": 0.09, "isotope": "2H", "quadrupole_coupling_size_MHz": 0.189, "highest_NQR_line_MHz": 0.146}, "H5": {"Vzz_1e21_V_per_m2": 2.63, "asymmetry": 0.07, "isotope": "2H", "quadrupole_coupling_size_MHz": 0.182, "highest_NQR_line_MHz": 0.14}, "H6": {"Vzz_1e21_V_per_m2": 2.66, "asymmetry": 0.06, "isotope": "2H", "quadrupole_coupling_size_MHz": 0.184, "highest_NQR_line_MHz": 0.14}, "H7": {"Vzz_1e21_V_per_m2": 2.65, "asymmetry": 0.06, "isotope": "2H", "quadrupole_coupling_size_MHz": 0.183, "highest_NQR_line_MHz": 0.141}, "H8": {"Vzz_1e21_V_per_m2": 2.67, "asymmetry": 0.08, "isotope": "2H", "quadrupole_coupling_size_MHz": 0.185, "highest_NQR_line_MHz": 0.143}, "H9": {"Vzz_1e21_V_per_m2": 2.65, "asymmetry": 0.07, "isotope": "2H", "quadrupole_coupling_size_MHz": 0.183, "highest_NQR_line_MHz": 0.141}, "H10": {"Vzz_1e21_V_per_m2": 2.73, "asymmetry": 0.05, "isotope": "2H", "quadrupole_coupling_size_MHz": 0.189, "highest_NQR_line_MHz": 0.144}, "O1": {"Vzz_1e21_V_per_m2": 21.5, "asymmetry": 0.84, "isotope": "17O", "quadrupole_coupling_size_MHz": 13.3, "highest_NQR_line_MHz": 3.62}, "O2": {"Vzz_1e21_V_per_m2": 20.9, "asymmetry": 0.98, "isotope": "17O", "quadrupole_coupling_size_MHz": 12.9, "highest_NQR_line_MHz": 3.43}, "N1": {"Vzz_1e21_V_per_m2": 10.3, "asymmetry": 0.1, "Vzz_axis": "at 43° to its shortest bond (to C)", "isotope": "14N", "quadrupole_coupling_size_MHz": 5.09, "highest_NQR_line_MHz": 3.94}, "N2": {"Vzz_1e21_V_per_m2": -0.85, "asymmetry": 0.66, "Vzz_axis": "at 88° to its shortest bond (to O)", "isotope": "14N", "quadrupole_coupling_size_MHz": 0.422, "highest_NQR_line_MHz": 0.387}, "N3": {"Vzz_1e21_V_per_m2": 2.2, "asymmetry": 0.94, "Vzz_axis": "at 86° to the line to its nearest atom, an H", "isotope": "14N", "quadrupole_coupling_size_MHz": 1.09, "highest_NQR_line_MHz": 1.07}, "N4": {"Vzz_1e21_V_per_m2": -5.04, "asymmetry": 0.52, "Vzz_axis": "towards a neighbouring C", "isotope": "14N", "quadrupole_coupling_size_MHz": 2.49, "highest_NQR_line_MHz": 2.19}, "N5": {"Vzz_1e21_V_per_m2": 9.89, "asymmetry": 0.42, "Vzz_axis": "at 16° to its shortest bond (to N)", "isotope": "14N", "quadrupole_coupling_size_MHz": 4.89, "highest_NQR_line_MHz": 4.18}, "N6": {"Vzz_1e21_V_per_m2": 1.49, "asymmetry": 0.93, "Vzz_axis": "at 61° to its shortest bond (to N)", "isotope": "14N", "quadrupole_coupling_size_MHz": 0.739, "highest_NQR_line_MHz": 0.725}, "N7": {"Vzz_1e21_V_per_m2": 4.66, "asymmetry": 0.49, "Vzz_axis": "at 86° to its shortest bond (to N)", "isotope": "14N", "quadrupole_coupling_size_MHz": 2.3, "highest_NQR_line_MHz": 2.01}, "N8": {"Vzz_1e21_V_per_m2": 5.19, "asymmetry": 0.47, "Vzz_axis": "at 86° to its shortest bond (to N)", "isotope": "14N", "quadrupole_coupling_size_MHz": 2.57, "highest_NQR_line_MHz": 2.23}, "N9": {"Vzz_1e21_V_per_m2": 1.43, "asymmetry": 0.91, "Vzz_axis": "at 59° to its shortest bond (to N)", "isotope": "14N", "quadrupole_coupling_size_MHz": 0.707, "highest_NQR_line_MHz": 0.691}, "N10": {"Vzz_1e21_V_per_m2": 9.92, "asymmetry": 0.42, "Vzz_axis": "at 16° to its shortest bond (to N)", "isotope": "14N", "quadrupole_coupling_size_MHz": 4.9, "highest_NQR_line_MHz": 4.2}}}, "structure": {"cell": {"a": 7.091, "b": 7.836, "c": 10.076, "alpha": 103.68, "beta": 93.58, "gamma": 98.11}, "sites": [["C", "2i", 0.0188, 0.3579, 0.2263], ["C", "2i", 0.0882, 0.8123, 0.3948], ["C", "2i", 0.2289, 0.3392, 0.2351], ["C", "2i", 0.3097, 0.8155, 0.8136], ["C", "2i", 0.4248, 0.9912, 0.8093], ["H", "2i", 0.0158, 0.548, 0.6836], ["H", "2i", 0.0192, 0.5984, 0.8654], ["H", "2i", 0.058, 0.9172, 0.853], ["H", "2i", 0.0847, 0.8441, 0.6875], ["H", "2i", 0.2595, 0.25, 0.1411], ["H", "2i", 0.3161, 0.4694, 0.2482], ["H", "2i", 0.3292, 0.7892, 0.9145], ["H", "2i", 0.3511, 0.7082, 0.7366], ["H", "2i", 0.3996, 0.02, 0.7092], ["H", "2i", 0.424, 0.0174, 0.1727], ["O", "2i", 0.062, 0.882, 0.0788], ["O", "2i", 0.2224, 0.7093, 0.1647], ["N", "2i", 0.0245, 0.8693, 0.2908], ["N", "2i", 0.1077, 0.8159, 0.1754], ["N", "2i", 0.1025, 0.8159, 0.7821], ["N", "2i", 0.131, 0.7731, 0.496], ["N", "2i", 0.2828, 0.2552, 0.3457], ["N", "2i", 0.3063, 0.3477, 0.4635], ["N", "2i", 0.3338, 0.4159, 0.5771], ["N", "2i", 0.3363, 0.4128, 0.8861], ["N", "2i", 0.3591, 0.2753, 0.8947], ["N", "2i", 0.3767, 0.1333, 0.9206]], "relaxed_in": "r²SCAN+rVV10", "starting_structure": "a measured one from the Crystallography Open Database"}, "ground_state": {"method": "r²SCAN+rVV10", "program": "dft", "energy_above_hull_meV_per_atom": 462, "magnetic_order": "none"}, "notes_on_the_results": {"notes": ["By Löwdin's projections, N1's p orbital along the axis of Vzz holds 0.98 electrons, and the two across it 1.47 each on average; N10's p orbital along the axis of Vzz holds 1.00 electrons, and the two across it 1.43 each on average; N5's p orbital along the axis of Vzz holds 1.00 electrons, and the two across it 1.43 each on average. These counts move charge from anions to cations, so they compare only between sites with like neighbours, and to about 0.03 electron. In our tests such counts followed large changes of a gradient, but not always those of about 10%.", "Where the asymmetry is near 1, Vzz's sign and axis say little."]}, "run_times": {"this_property": ["r²SCAN+rVV10 single point with electric field gradients (54 atoms, 80 k-points): 28 s on 16 vCPUs (AMD EPYC).", "r²SCAN+rVV10 single point (54 atoms, 80 k-points): 46 s on 16 vCPUs (Intel Xeon).", "Together these used 20 vCPU-minutes."]}}